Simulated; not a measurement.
{"formula": "BaSn2O2(OH)2", "space_group": "P2_1/m", "property": "point defect", "of": {"defect": "Ba vacancy"}, "method": {"name": "r²SCAN+rVV10 supercell at one k-point, searched from several starting structures in PBEsol, corrected for its size, and set against HSE06's band edges", "program": "VASP 6.6.1, with our DFT code for the band edges and the permittivity, and pydefect 0.10.1 for the correction"}, "notes": ["Charges from +2 to −4 were calculated, in a supercell of 72 atoms whose images lie 10.3 Å apart. There, at one mean-value k-point, away from Γ, VASP relaxed 55 defect structures with PBEsol, and then, with r²SCAN+rVV10, the best at each charge that the defect held. A relaxation stops, often at its first step in the second functional, once it is predicted to gain under 4 meV more in the first or 8 meV in the second, and that gain is counted. One that runs out of steps may have up to 50 meV left. The size correction (after Kumagai and Oba) uses a static permittivity of 7.1 to 15.0 by axis.", "Only the nearest neighbours are listed, so longer bonds may be left out.", "The remaining notes are on the crystal's structure and ground state.", "The gap in r²SCAN+rVV10 is typically 20 to 30% too narrow, by our tests."], "caution": "Some of these results are doubtful; see the notes after them.", "values": {"stable_charges": null, "transition_levels": null, "formation_energy_with_fermi_level_at_valence_band_top_eV": null, "formation_energy_with_fermi_level_in_mid_gap_eV": null}, "structure": {"cell": {"a": 7.181, "b": 5.731, "c": 7.514, "beta": 108.46}, "sites": [["Ba", "2e", 0.191, 0.25, 0.4351], ["Sn", "2e", 0.0873, 0.25, 0.8927], ["Sn", "2e", 0.6475, 0.25, 0.1425], ["O", "2e", 0.5289, 0.25, 0.3593], ["O", "2e", 0.7942, 0.25, 0.7081], ["O", "4f", 0.1466, 0.5013, 0.7247], ["H", "2e", 0.6348, 0.25, 0.4805], ["H", "2e", 0.7042, 0.25, 0.7808]], "relaxed_in": "r²SCAN+rVV10", "starting_structure": "a measured one from the Crystallography Open Database"}, "ground_state": {"method": "r²SCAN+rVV10", "program": "our DFT code", "energy_above_hull_meV_per_atom": 30, "magnetic_order": "none"}, "notes_on_the_results": {"notes": ["The band edges are HSE06's, by our DFT code, 2.7 eV apart. Aligned by the mean electrostatic potential, HSE06's valence-band top lies 0.28 eV below r²SCAN+rVV10's, and its conduction-band bottom 0.19 eV above r²SCAN+rVV10's, whose gap is 2.19 eV with the supercell's settings. These values leave out spin–orbit coupling, which hardly changes the ground state's gap. Unless it is said below, a deep level stays put while those edges move, so its depth changes by that edge's shift.", "The defect's levels aren't settled, since at a charge of +2 the whole cell rearranged.", "The study goes on without counting those runs of the defect, so none of the numbers below is settled. As the Fermi level rises through the gap, the defect's charge goes from 0 to −2. (0/−2) isn't settled: at a charge of −1, the search for a trapped hole found only one that has at most a quarter of its orbital on any one atom, and whose depth this method can't give. Such a carrier can still be a small polaron that one atom shares with its neighbours. By r²SCAN or r²SCAN+rVV10, with the self-interaction taken out, most that we examined had over two thirds of their orbital on seven atoms. The charge of 0 may not be stable at all, since the state at a charge of −1 may lie lower. At a charge of 0 the hole has a wide orbital made of the band's own states, so that hole's energy is counted from the valence-band top, and moves with it from r²SCAN to HSE06.", "At a charge of −2, one H atom nearby moves 1.4 Å towards the site, and then has 1 O at 0.98 Å, while one other H atom moves 1.4 Å towards the site. At a charge of 0, one H atom nearby moves 1.4 Å towards the site, and then has 1 O at 0.99 Å.", "Formation energy, not settled: 2.80 eV with the Fermi level in mid-gap (4.64 eV at the valence-band top and 0.15 eV at the conduction-band bottom), with a chemical potential, counted from the element at 0 K, of −4.00 eV for Ba, in equilibrium with elemental Sn, solid BaSnO₃, solid BaSn(OH)₆ from the Materials Project and solid SnO₂ from the Materials Project. By these energies the crystal can't form from H₂ and O₂ at 1000 K and 1 bar (−0.71 eV for H and −1.10 eV for O), so, of the growths that its competing phases allow, the one that needs the least of those gases is taken, whether or not it is the best. These energies put the crystal 30 meV per atom above its competing phases of other formulas, which is within the functional's error, so it is taken as level with them, which narrows the chemical potentials' range or fixes them.", "At a charge of +2, +1 and 0 at least one starting structure didn't settle, or rearranged the whole cell, and is left out. At the higher charges, the vacancy's holes can bond the anions around it in many ways. So further starting structures brought those anions together, or moved one towards the empty site. The most promising new structures, if any, were also relaxed in r²SCAN+rVV10, and count where it finds them clearly lower. A still lower one isn't ruled out.", "These further numbers aren't settled. Another state at a charge of +2 isn't counted, since the whole cell rearranged. A state at a charge of −1 isn't counted, since a carrier might trap itself more deeply. If they are counted, then by r²SCAN+rVV10's own states, at +2, 0, −1 and −2, (+2/−1) lies 0.43 eV above the valence-band top, and (−1/−2) lies 0.54 eV above the valence-band top. A carrier in a wide orbital is counted from its band edge there, and moves with it from r²SCAN to HSE06. The energy of a hole in a wide orbital depends on the cell. At its one k-point, the perfect crystal's highest filled level lies 0.16 eV below the valence-band top. At a charge of −1 the search for a trapped hole found one that is bound by 1.12 eV, but only 24% of it lies on its leading atom. The distortion that traps the hole costs 0.42 eV, so that its light would peak at 1.11 eV.", "The remaining notes are on the crystal's structure and ground state.", "The crystal's relaxation began in space group P2_1 with 18 atoms in the primitive cell, and ended within 0.03 Å of the higher symmetry of space group P2_1/m."], "on_the_method": {"known_error": "This sort of defect wasn't checked systematically, but donors' levels deeper than 0.1 eV were 0.4 eV from measured ones on average, and anion vacancies' 0.6 eV; formation energies were 0.5 eV off for Schottky and Frenkel pairs, nearly all in halides, and a like calculation of neutral oxygen vacancies was 0.8 eV off."}}, "run_times": {"this_property": ["Our DFT code, r²SCAN single point (18 atoms, 36 k-points): 29 s on 4 vCPUs (AMD EPYC).", "Our DFT code, r²SCAN single point (18 atoms, 150 k-points): 12 s on 16 vCPUs (AMD EPYC).", "Our DFT code, r²SCAN single point with band energies, 2 runs (18 atoms, 36 k-points): 11 s (bands at 47 k-points) and 18 s (bands at 93 k-points) on 16 vCPUs (AMD EPYC).", "Our DFT code, r²SCAN single point with band energies (18 atoms, 36 k-points, bands at 27 k-points): 45 s on 4 vCPUs (AMD EPYC).", "Our DFT code, HSE06 single point with band energies (18 atoms, 36 k-points, bands at 2 k-points): 88 s on 16 vCPUs (AMD EPYC).", "Our DFT code, r²SCAN single point with band energies (18 atoms, 64 k-points, bands at 4 k-points): 38 s on 4 vCPUs (Intel Xeon).", "Our DFT code, r²SCAN DFPT Γ-point phonons, permittivity and Born charges with their ground state (18 atoms, 60 k-points, further k-points of its own for the field's response): 46 s on 16 vCPUs (AMD EPYC).", "pydefect, finite-size charge corrections, 49 runs: 2 to 5 s each on 4 vCPUs, summing to 2.1 min.", "Its runs, timed or not, include those on the perfect crystal, and any on an element, but not those behind its hull of competing phases."]}}